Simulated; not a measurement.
{"formula": "CuZrTiO5", "space_group": "P2_12_12_1", "property": "Raman spectrum", "method": {"name": "harmonic modes at Γ, from force constants by displacements in r²SCAN, and Born charges and Raman tensors by perturbation theory in PBEsol, with Placzek's formula for a powder's areas at 532 nm and 300 K, off resonance", "program": "The DFT code, with our own scripts for the modes, their symmetries and their areas", "known_error": "In our tests on 11 magnets with a gap, ten of them with a U, half of 62 measured Raman lines were met within 1.2%, and nine in ten within 3.8%."}, "notes": ["Strongest means of largest area. Widths aren't calculated, and a narrow line may stand taller.", "At third order the DFT code takes a magnet only in a GGA without a U, whose gap is usually far too narrow, and the response may then be several times too large. So the lines' areas, the permittivity and any longitudinal frequency are unsettled, and nothing that rests on them counts as a value.", "Only a few kinds of bond are examined in naming a mode's motion, so it may also stretch others.", "Scattering by magnons is left out.", "The remaining notes are on the crystal's structure and ground state.", "r²SCAN can choose the wrong magnetic order, or give one to a crystal that really has none."], "caution": "Some of these results are doubtful; see the notes after them.", "values": {"lines_allowed_by_symmetry": 93, "strongest_line_cm-1": null, "strongest_line_percent_of_area": null, "strongest_line_efficiency_1e-9_per_cm_per_sr": null, "total_efficiency_1e-9_per_cm_per_sr": null, "lines": [{"frequency_cm-1": 50, "symmetry": "A", "area_percent_of_strongest": null, "kinetic_energy_and_motion": "Zr 37%, Cu 28%, O 21%"}, {"frequency_cm-1": 69, "symmetry": "A", "area_percent_of_strongest": null, "kinetic_energy_and_motion": "Zr 57%, O 23%, Ti 19%"}, {"frequency_cm-1": 83, "symmetry": "B1", "area_percent_of_strongest": null, "kinetic_energy_and_motion": "Zr 42%, O 34%, Ti 23%"}, {"frequency_cm-1": 92, "symmetry": "B1", "area_percent_of_strongest": null, "kinetic_energy_and_motion": "Cu 65%, O 18%, Zr 16%"}, {"frequency_cm-1": 109, "symmetry": "B3", "area_percent_of_strongest": null, "kinetic_energy_and_motion": "Cu 51%, Zr 36%"}, {"frequency_cm-1": 110, "symmetry": "B3", "area_percent_of_strongest": null, "kinetic_energy_and_motion": "Zr 46%, Ti 26%, Cu 16%"}, {"frequency_cm-1": 117, "symmetry": "B2", "area_percent_of_strongest": null, "kinetic_energy_and_motion": "Zr 73%, O 18%"}, {"frequency_cm-1": 119, "symmetry": "A", "area_percent_of_strongest": null, "kinetic_energy_and_motion": "Cu 88%"}, {"frequency_cm-1": 120, "symmetry": "B2", "area_percent_of_strongest": null, "kinetic_energy_and_motion": "Cu 92%"}, {"frequency_cm-1": 128, "symmetry": "B1", "area_percent_of_strongest": null, "kinetic_energy_and_motion": "Zr 72%, Cu 22%"}, {"frequency_cm-1": 133, "symmetry": "B3", "area_percent_of_strongest": null, "kinetic_energy_and_motion": "Zr 38%, Ti 32%, Cu 16%"}, {"frequency_cm-1": 134, "symmetry": "A", "area_percent_of_strongest": null, "kinetic_energy_and_motion": "Ti 45%, Zr 35%, O 17%"}, {"frequency_cm-1": 137, "symmetry": "B2", "area_percent_of_strongest": null, "kinetic_energy_and_motion": "Zr 39%, Ti 31%, O 29%"}, {"frequency_cm-1": 139, "symmetry": "B1", "area_percent_of_strongest": null, "kinetic_energy_and_motion": "Zr 39%, Ti 27%, O 26%"}, {"frequency_cm-1": 150, "symmetry": "B2", "area_percent_of_strongest": null, "kinetic_energy_and_motion": "Zr 50%, O 32%"}, {"frequency_cm-1": 166, "symmetry": "A", "area_percent_of_strongest": null, "kinetic_energy_and_motion": "Cu 69%, O 15%"}, {"frequency_cm-1": 166, "symmetry": "B2", "area_percent_of_strongest": null, "kinetic_energy_and_motion": "Cu 69%, O 21%"}, {"frequency_cm-1": 169, "symmetry": "B1", "area_percent_of_strongest": null, "kinetic_energy_and_motion": "Cu 40%, O 33%, Ti 19%"}, {"frequency_cm-1": 178, "symmetry": "B3", "area_percent_of_strongest": null, "kinetic_energy_and_motion": "Cu 47%, Ti 28%, O 21%"}, {"frequency_cm-1": 185, "symmetry": "A", "area_percent_of_strongest": null, "kinetic_energy_and_motion": "Cu 36%, Ti 33%, O 17%"}, {"frequency_cm-1": 188, "symmetry": "B2", "area_percent_of_strongest": null, "kinetic_energy_and_motion": "O 38%, Zr 29%, Ti 17%"}, {"frequency_cm-1": 191, "symmetry": "B3", "area_percent_of_strongest": null, "kinetic_energy_and_motion": "Zr 52%, Cu 28%"}, {"frequency_cm-1": 193, "symmetry": "B1", "area_percent_of_strongest": null, "kinetic_energy_and_motion": "O 70%, Zr 23%"}, {"frequency_cm-1": 206, "symmetry": "B2", "area_percent_of_strongest": null, "kinetic_energy_and_motion": "Ti 67%, O 30%"}, {"frequency_cm-1": 207, "symmetry": "B2", "area_percent_of_strongest": null, "kinetic_energy_and_motion": "Cu 34%, O 33%, Ti 18%"}, {"frequency_cm-1": 215, "symmetry": "B3", "area_percent_of_strongest": null, "kinetic_energy_and_motion": "O 73%, Ti 17%"}, {"frequency_cm-1": 221, "symmetry": "A", "area_percent_of_strongest": null, "kinetic_energy_and_motion": "O 72%, Ti 16%"}, {"frequency_cm-1": 229, "symmetry": "B1", "area_percent_of_strongest": null, "kinetic_energy_and_motion": "Ti 72%"}, {"frequency_cm-1": 232, "symmetry": "A", "area_percent_of_strongest": null, "kinetic_energy_and_motion": "Zr 59%, Cu 18%"}, {"frequency_cm-1": 245, "symmetry": "B1", "area_percent_of_strongest": null, "kinetic_energy_and_motion": "O 60%, Ti 31%"}, {"frequency_cm-1": 246, "symmetry": "B2", "area_percent_of_strongest": null, "kinetic_energy_and_motion": "O 69%, Ti 19%"}, {"frequency_cm-1": 249, "symmetry": "B3", "area_percent_of_strongest": null, "kinetic_energy_and_motion": "O 48%, Ti 22%, Cu 19%"}, {"frequency_cm-1": 253, "symmetry": "A", "area_percent_of_strongest": null, "kinetic_energy_and_motion": "O 82%"}, {"frequency_cm-1": 254, "symmetry": "A", "area_percent_of_strongest": null, "kinetic_energy_and_motion": "O 69%, Zr 16%"}, {"frequency_cm-1": 263, "symmetry": "B2", "area_percent_of_strongest": null, "kinetic_energy_and_motion": "O 72%, Ti 21%"}, {"frequency_cm-1": 269, "symmetry": "B3", "area_percent_of_strongest": null, "kinetic_energy_and_motion": "O 70%, Ti 18%"}, {"frequency_cm-1": 280, "symmetry": "B1", "area_percent_of_strongest": null, "kinetic_energy_and_motion": "Cu 52%, O 25%, Zr 22%"}, {"frequency_cm-1": 304, "symmetry": "B3", "area_percent_of_strongest": null, "kinetic_energy_and_motion": "O 69%"}, {"frequency_cm-1": 306, "symmetry": "B1", "area_percent_of_strongest": null, "kinetic_energy_and_motion": "O 86%"}, {"frequency_cm-1": 309, "symmetry": "A", "area_percent_of_strongest": null, "kinetic_energy_and_motion": "O 93%"}, {"frequency_cm-1": 318, "symmetry": "A", "area_percent_of_strongest": null, "kinetic_energy_and_motion": "O 55%, Ti 36%"}, {"frequency_cm-1": 327, "symmetry": "B3", "area_percent_of_strongest": null, "kinetic_energy_and_motion": "O 47%, Zr 20%, Ti 18%"}, {"frequency_cm-1": 327, "symmetry": "B1", "area_percent_of_strongest": null, "kinetic_energy_and_motion": "O 58%, Cu 35%"}, {"frequency_cm-1": 334, "symmetry": "B2", "area_percent_of_strongest": null, "kinetic_energy_and_motion": "O 81%"}, {"frequency_cm-1": 344, "symmetry": "B3", "area_percent_of_strongest": null, "kinetic_energy_and_motion": "O 57%, Cu 27%"}, {"frequency_cm-1": 358, "symmetry": "A", "area_percent_of_strongest": null, "kinetic_energy_and_motion": "O 80%"}, {"frequency_cm-1": 359, "symmetry": "B1", "area_percent_of_strongest": null, "kinetic_energy_and_motion": "O 78%"}, {"frequency_cm-1": 367, "symmetry": "B2", "area_percent_of_strongest": null, "kinetic_energy_and_motion": "O 71%"}, {"frequency_cm-1": 373, "symmetry": "B3", "area_percent_of_strongest": null, "kinetic_energy_and_motion": "O 60%, Ti 20%, Cu 15%"}, {"frequency_cm-1": 373, "symmetry": "A", "area_percent_of_strongest": null, "kinetic_energy_and_motion": "O 49%, Ti 23%, Zr 18%"}, {"frequency_cm-1": 378, "symmetry": "B2", "area_percent_of_strongest": null, "kinetic_energy_and_motion": "O 97%"}, {"frequency_cm-1": 386, "symmetry": "B3", "area_percent_of_strongest": null, "kinetic_energy_and_motion": "O 87%"}, {"frequency_cm-1": 390, "symmetry": "B1", "area_percent_of_strongest": null, "kinetic_energy_and_motion": "O 84%"}, {"frequency_cm-1": 390, "symmetry": "B2", "area_percent_of_strongest": null, "kinetic_energy_and_motion": "O 82%"}, {"frequency_cm-1": 393, "symmetry": "B3", "area_percent_of_strongest": null, "kinetic_energy_and_motion": "O 84%"}, {"frequency_cm-1": 397, "symmetry": "A", "area_percent_of_strongest": null, "kinetic_energy_and_motion": "O 86%"}, {"frequency_cm-1": 400, "symmetry": "B1", "area_percent_of_strongest": null, "kinetic_energy_and_motion": "O 82%"}, {"frequency_cm-1": 407, "symmetry": "A", "area_percent_of_strongest": null, "kinetic_energy_and_motion": "O 89%"}, {"frequency_cm-1": 418, "symmetry": "B2", "area_percent_of_strongest": null, "kinetic_energy_and_motion": "O 89%"}, {"frequency_cm-1": 419, "symmetry": "B1", "area_percent_of_strongest": null, "kinetic_energy_and_motion": "O 72%, Ti 15%"}, {"frequency_cm-1": 422, "symmetry": "B3", "area_percent_of_strongest": null, "kinetic_energy_and_motion": "O 89%"}, {"frequency_cm-1": 458, "symmetry": "B3", "area_percent_of_strongest": null, "kinetic_energy_and_motion": "O 96%"}, {"frequency_cm-1": 461, "symmetry": "A", "area_percent_of_strongest": null, "kinetic_energy_and_motion": "O 98%"}, {"frequency_cm-1": 480, "symmetry": "B1", "area_percent_of_strongest": null, "kinetic_energy_and_motion": "O 96%; stretches Cu–O"}, {"frequency_cm-1": 487, "symmetry": "B2", "area_percent_of_strongest": null, "kinetic_energy_and_motion": "O 81%"}, {"frequency_cm-1": 487, "symmetry": "A", "area_percent_of_strongest": null, "kinetic_energy_and_motion": "O 95%"}, {"frequency_cm-1": 488, "symmetry": "B3", "area_percent_of_strongest": null, "kinetic_energy_and_motion": "O 91%; stretches Cu–O"}, {"frequency_cm-1": 489, "symmetry": "B1", "area_percent_of_strongest": null, "kinetic_energy_and_motion": "O 76%, Ti 20%"}, {"frequency_cm-1": 499, "symmetry": "B3", "area_percent_of_strongest": null, "kinetic_energy_and_motion": "O 90%"}, {"frequency_cm-1": 506, "symmetry": "B1", "area_percent_of_strongest": null, "kinetic_energy_and_motion": "O 89%"}, {"frequency_cm-1": 517, "symmetry": "A", "area_percent_of_strongest": null, "kinetic_energy_and_motion": "O 84%"}, {"frequency_cm-1": 523, "symmetry": "B2", "area_percent_of_strongest": null, "kinetic_energy_and_motion": "O 99%"}, {"frequency_cm-1": 525, "symmetry": "B1", "area_percent_of_strongest": null, "kinetic_energy_and_motion": "O 99%"}, {"frequency_cm-1": 543, "symmetry": "B2", "area_percent_of_strongest": null, "kinetic_energy_and_motion": "O 81%; stretches Cu–O"}, {"frequency_cm-1": 548, "symmetry": "B3", "area_percent_of_strongest": null, "kinetic_energy_and_motion": "O 98%"}, {"frequency_cm-1": 556, "symmetry": "A", "area_percent_of_strongest": null, "kinetic_energy_and_motion": "O 89%; stretches Cu–O"}, {"frequency_cm-1": 575, "symmetry": "A", "area_percent_of_strongest": null, "kinetic_energy_and_motion": "O 87%; stretches Ti–O"}, {"frequency_cm-1": 575, "symmetry": "B3", "area_percent_of_strongest": null, "kinetic_energy_and_motion": "O 87%; stretches Ti–O"}, {"frequency_cm-1": 589, "symmetry": "A", "area_percent_of_strongest": null, "kinetic_energy_and_motion": "O 91%"}, {"frequency_cm-1": 593, "symmetry": "B3", "area_percent_of_strongest": null, "kinetic_energy_and_motion": "O 85%"}, {"frequency_cm-1": 598, "symmetry": "B2", "area_percent_of_strongest": null, "kinetic_energy_and_motion": "O 90%"}, {"frequency_cm-1": 630, "symmetry": "B1", "area_percent_of_strongest": null, "kinetic_energy_and_motion": "O 93%"}, {"frequency_cm-1": 631, "symmetry": "B2", "area_percent_of_strongest": null, "kinetic_energy_and_motion": "O 81%; stretches Ti–O and Cu–O"}, {"frequency_cm-1": 631, "symmetry": "A", "area_percent_of_strongest": null, "kinetic_energy_and_motion": "O 87%; stretches Cu–O and Ti–O"}, {"frequency_cm-1": 640, "symmetry": "B2", "area_percent_of_strongest": null, "kinetic_energy_and_motion": "O 96%"}, {"frequency_cm-1": 672, "symmetry": "B1", "area_percent_of_strongest": null, "kinetic_energy_and_motion": "O 92%; stretches Ti–O and Cu–O"}, {"frequency_cm-1": 676, "symmetry": "B3", "area_percent_of_strongest": null, "kinetic_energy_and_motion": "O 87%; stretches Ti–O and Cu–O"}, {"frequency_cm-1": 703, "symmetry": "B1", "area_percent_of_strongest": null, "kinetic_energy_and_motion": "O 95%; stretches Ti–O"}, {"frequency_cm-1": 703, "symmetry": "B2", "area_percent_of_strongest": null, "kinetic_energy_and_motion": "O 95%; stretches Ti–O"}, {"frequency_cm-1": 708, "symmetry": "B1", "area_percent_of_strongest": null, "kinetic_energy_and_motion": "O 91%; stretches Ti–O"}, {"frequency_cm-1": 751, "symmetry": "B2", "area_percent_of_strongest": null, "kinetic_energy_and_motion": "O 83%; stretches Ti–O"}, {"frequency_cm-1": 752, "symmetry": "A", "area_percent_of_strongest": null, "kinetic_energy_and_motion": "O 86%; stretches Ti–O"}, {"frequency_cm-1": 754, "symmetry": "B3", "area_percent_of_strongest": null, "kinetic_energy_and_motion": "O 86%; stretches Ti–O"}], "optical_modes_by_where_symmetry_allows_them": {"Raman": "24A", "Raman and infrared": "23B1 + 23B2 + 23B3"}, "mean_electronic_permittivity_in_PBEsol": null}, "structure": {"cell": {"a": 3.591, "b": 6.725, "c": 14.679}, "sites": [["Cu", "4a", 0.0011, 0.0911, 0.2544], ["Zr", "4a", 0.0859, 0.1691, 0.9037], ["Ti", "4a", 0.1048, 0.6509, 0.9249], ["O", "4a", 0.0803, 0.3363, 0.1899], ["O", "4a", 0.0904, 0.3835, 0.016], ["O", "4a", 0.1047, 0.8488, 0.0376], ["O", "4a", 0.1152, 0.447, 0.8401], ["O", "4a", 0.1188, 0.8714, 0.851]], "relaxed_in": "r²SCAN", "starting_structure": "a measured one from the Crystallography Open Database"}, "ground_state": {"method": "r²SCAN", "program": "dft", "energy_above_hull_meV_per_atom": 28, "magnetic_order": "antiferromagnetic"}, "notes_on_the_results": {"notes": ["By the unsettled areas, the line of largest area, at 309 cm⁻¹ and of symmetry A, has an efficiency of 6412 × 10⁻⁹ per cm and steradian, and 22% of the area of all the transverse lines. Together, they have 29729 × 10⁻⁹ per cm and steradian.", "The line at 752 cm⁻¹ is 84% as strong as the strongest, so a small error could make them change places.", "In the vibration at 309 cm⁻¹, with the largest move of an atom taken as 0.1 Å, the first-order changes of length include −0.02 to +0.03 Å for Ti–O (1.84 to 2.12 Å long, and changing most at 2.12), −0.04 to +0.05 Å for Cu–O (1.92 to 1.98 Å long, and changing most at 1.98) and −0.06 to +0.05 Å for Zr–O (2.09 to 2.28 Å long, and changing most at 2.15).", "For the three strongest lines by the unsettled areas, the sites with at least 15% of the kinetic energy are: O5 (40%) and O1 (22%) in the A line at 309 cm⁻¹; O5 (41%) and O4 (40%) in the A line at 752 cm⁻¹; O5 (34%), O1 (27%) and O4 (26%) in the B3 line at 676 cm⁻¹. An element's sites are numbered in the structure's order.", "With a least direct gap of only 0.76 eV in PBEsol, the Raman strengths are rough, and in our test a gap of 1.2 eV gave ZnO the wrong strongest line. They grow fast as a gap narrows, so any error in the gap shows in them, and a laser of 2.33 eV that is near the real gap, or above it, gives other strengths, by resonance.", "Polar modes are given at their transverse frequencies, with only the Raman area that is scattered within about 15 cm⁻¹ of those. Their longitudinal and oblique waves scatter at other frequencies, up to 769 cm⁻¹, and are left out of the lines, the total and the shares.", "A separate calculation of its harmonic spectrum, by frozen waves, found no imaginary mode at its own wavevectors.", "The remaining notes are on the crystal's structure and ground state.", "Without a U, the gap in r²SCAN of a compound with moments on an open d shell can be several times too narrow."]}, "run_times": {"this_property": ["r²SCAN finite-difference Γ-point phonons with their ground state (32 atoms, 40 k-points, spin-polarised): 25 min on 16 vCPUs (AMD EPYC).", "PBEsol single point (32 atoms, 30 k-points, spin-polarised): 74 s on 4 vCPUs (Intel Xeon).", "PBEsol single point, 3 runs (32 atoms, spin-polarised): from 27 s (40 k-points) to 72 s (112 k-points) on 16 vCPUs (Intel Xeon), summing to 2.2 min.", "PBEsol DFPT Raman tensors and χ⁽²⁾ with their ground state (32 atoms, 56 k-points, 288-point k-mesh for the field's response in a reduced basis, spin-polarised): 2.0 h on 32 vCPUs (Intel Xeon).", "PBEsol DFPT permittivity and Born charges with their ground state (32 atoms, 40 k-points, further k-points of its own for the field's response, spin-polarised): 7.8 min on 16 vCPUs (Intel Xeon).", "PBEsol single point with band energies, 3 runs (32 atoms, 112 k-points, spin-polarised): from 59 s (bands at 48 k-points) to 2.2 min (bands at 150 k-points) on 16 vCPUs (Intel Xeon), summing to 4.4 min.", "Together these used 76 vCPU-hours."]}}